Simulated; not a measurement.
{"formula": "InGeO3", "space_group": "P-31m", "property": "point defect", "of": {"defect": "interstitial H"}, "method": {"name": "HSE06 supercell at one k-point, with the atoms held where r²SCAN left them after a search in PBEsol, and corrected for its size", "program": "VASP 6.6.1, with our DFT code for the band gap and the permittivities, and pydefect 0.10.1 for the correction", "known_error": "Hydrogen's levels were 0.09 eV from measured ones on average in eight semiconductors."}, "notes": ["Charges from +1 to −1 were calculated, in a supercell of 80 atoms whose images lie 10.6 Å apart. There, at one mean-value k-point, away from Γ, VASP relaxed twelve defect structures with PBEsol, and then, with r²SCAN, the best at each charge that the defect held. A relaxation stops, often at its first step in the second functional, once it is predicted to gain under 4 meV more in the first or 8 meV in the second, and that gain is counted. One that runs out of steps may have up to 50 meV left. The size correction (after Kumagai and Oba) uses a static permittivity of 7.9 to 10.6 by axis.", "Only its likeliest places were calculated, so a lower one may have been missed. Only the nearest neighbours are listed, so longer bonds may be left out.", "The remaining notes are on the crystal's structure and ground state.", "The gap of an oxide of Zn, Cd, In or tetravalent Sn in r²SCAN is often half the real one."], "caution": "Some of these results are doubtful; see the notes after them.", "values": {"host_band_gap_eV": 2.74, "stable_charges": [1, 0], "transition_levels": [{"charges": "+1/0", "above_valence_band_eV": 2.69, "below_conduction_band_eV": 0.05, "kind": "shallow donor"}]}, "structure": {"cell": {"a": 5.316, "c": 5.959}, "sites": [["In", "2c", "1/3", "2/3", 0], ["Ge", "2e", 0, 0, 0.2967], ["O", "6k", 0.317, 0, 0.1973]], "relaxed_in": "r²SCAN", "starting_structure": "a calculated one from the Alexandria database"}, "ground_state": {"method": "r²SCAN", "program": "our DFT code", "energy_above_hull_meV_per_atom": 82, "magnetic_order": "none"}, "notes_on_the_results": {"notes": ["VASP then ran HSE06 on two of the defect's structures and on the perfect cell, with the atoms held. Those are the states that were stable in r²SCAN or might become so, and the hybrid hasn't tested any other charge. The valence-band top is the perfect cell's highest level, moved by r²SCAN's step from its k-point to the true top, and the gap of 2.7 eV is HSE06's by our DFT code.", "As the Fermi level rises through the gap, the defect's charge goes from +1 to 0. (+1/0) is shallow: no deeper state of its electron was found, and a hydrogen-like model with a calculated band mass of 0.26 free-electron masses binds it by roughly 0.047 eV. No negative state was found to be stable in the gap.", "Counting from the valence-band top, the study from r²SCAN's energies, in the same gap, has (+1/0) shallow, about 0.047 eV from the conduction-band bottom by a hydrogen-like model.", "At a charge of +1, it has 1 O at 0.97 Å.", "In HSE06 some of the charge is in a band at a charge of 0, so that state is left out.", "These further numbers aren't settled. A state at a charge of 0 isn't counted, since some of the charge is in a band. If it is counted, then by HSE06's own states, at +1 and 0, (+1/0) lies 0.41 eV inside the conduction band. The energy of so spread an electron depends on the cell. At its one k-point, the perfect crystal's lowest empty level lies 0.69 eV above the conduction-band bottom, and the electron gains up to 0.11 eV by exchange with itself.", "A shallow level's depth isn't the hybrid's own, since the model takes its mass and permittivity from the study in r²SCAN. HSE06 often makes so wide a gap too narrow, by a few tenths of an eV or, in the widest, by over 2 eV, so levels may lie further from one edge or both than is given, and one just inside the true gap may be missed."]}, "run_times": {"this_property": ["Our DFT code, r²SCAN single point (10 atoms, 81 k-points): 6 s on 4 vCPUs (AMD EPYC).", "Our DFT code, HSE06 single point with band energies (10 atoms, 81 k-points, bands at 2 k-points): 32 s on 16 vCPUs (AMD EPYC).", "Our DFT code, r²SCAN single point with band energies (10 atoms, 180 k-points, bands at 4 k-points): 7 s on 4 vCPUs (AMD EPYC).", "Our DFT code, r²SCAN DFPT Γ-point phonons, permittivity and Born charges with their ground state (10 atoms, 5×5×5 k-mesh, further k-points of its own for the field's response): 1.7 min on 4 vCPUs (Intel Xeon 6975P-C).", "pydefect, finite-size charge corrections, 14 runs: 2 to 3 s each on 4 vCPUs (AMD EPYC), summing to 29 s.", "Its runs, timed or not, include those on the perfect crystal, and the semilocal search for the defect's structures."]}}